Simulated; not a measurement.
{"formula": "MnFe3N4", "space_group": "I-42m", "property": "relaxed structure and formation energy", "method": {"name": "r²SCAN", "program": "dft", "known_error": "On magnetic metals in our tests, it missed measured formation enthalpies by 0.08 eV per atom and volumes by 2% on average. Its competing phases and elements may have used any of our builds. Put on one zero, their energies agreed within 0.13 meV per atom in nine of ten, but about one magnetic run in fifty ended in another state."}, "notes": ["A learned potential took the relaxation's first steps, and DFT finished it. No distortion of lower symmetry was looked for, except any that an order of spins or orbitals brings, so the crystal may be unstable against one.", "The hull is built from a list of measured and predicted phases of these elements, in the same method. Most of those were relaxed by a learned potential and then loosely by DFT, which in a few left the potential's cell as it was.", "In our tests the cohesive energies of 22 transition metals missed by 0.4 eV per atom on average, and a compound carries its elements' errors in proportion.", "The states at the Fermi level are averaged over about 0.1 eV.", "A label such as Fe1 counts that element's sites, in the structure's order.", "Our list of phases has no other structure of this formula, so none was compared.", "r²SCAN can give a metal moments that are too large, or that the real one lacks, and can choose the wrong order."], "caution": "Some of these results are doubtful; see the notes after them.", "structure": {"cell": {"a": 4.399, "c": 8.986}, "sites": [["Mn", "2a", 0, 0, 0], ["Fe", "2b", 0, 0, 0.5], ["Fe", "4d", 0, 0.5, 0.25], ["N", "8i", 0.2534, 0.2534, 0.1228]], "relaxed_in": "r²SCAN", "before_relaxation": {"source": "a calculated one from the Alexandria database", "space_group": "I-42m", "cell": {"a": 4.237, "c": 8.508}, "sites": [["Mn", "2a", 0, 0, 0], ["Fe", "2b", 0, 0, 0.5], ["Fe", "4d", 0, 0.5, 0.25], ["N", "8i", 0.2488, 0.2488, 0.1248]]}}, "values": {"formation_energy_eV_per_atom": -0.215, "energy_above_hull_meV_per_atom": 44, "cohesive_energy_eV_per_atom": 4.76, "band_gap_eV": 0.0, "states_at_fermi_level_per_eV_per_atom": 0.33, "unenhanced_sommerfeld_coefficient_mJ_per_K2_per_mol_of_atoms": 0.77, "density_g_per_cm3": 5.32, "volume_Å3_per_atom": 10.87, "magnetic_order": "ferrimagnetic", "kind_of_order_is_decided_in_this_method": false, "net_moment_μB_per_formula_unit": 0.81, "dimensions_of_bonding": 3, "is_polar": false, "nearest_neighbours_Å": {"Fe–N": 1.89, "Mn–N": 1.92}, "neighbours": {"Mn": "4 N at 1.92 Å [MnN₄ tetrahedron]", "Fe1": "4 N at 1.89 Å [FeN₄ tetrahedron]", "Fe2": "4 N at 1.93 Å [FeN₄ tetrahedron]", "N": "3 Fe (1 at 1.89 and 2 at 1.93 Å) and 1 Mn at 1.92 Å"}, "shortest_distances_of_other_pairs_Å": {"Mn–Fe": 3.11, "Fe–Fe": 3.11}, "lowest_mixture_of_other_formulas": [{"formula": "FeN", "space_group": "F-43m", "share_of_atoms": 0.75, "formation_energy_eV_per_atom": -0.15, "structure_is_from": "the Materials Project"}, {"formula": "MnN", "space_group": "Fm-3m", "share_of_atoms": 0.25, "formation_energy_eV_per_atom": -0.587, "structure_is_from": "the Materials Project"}], "energy_above_that_mixture_meV_per_atom": 44}, "notes_on_the_results": {"notes": ["Through its 4 N, Mn shares corners with 12 Fe. Through its 4 N, each Fe shares corners with 4 Mn and 8 Fe (Fe–N–Fe 107 to 111°).", "The formation energy is relative to antiferromagnetic δ-Mn (lower in r²SCAN than its usual form), ferromagnetic bcc Fe and N₂ molecules.", "The magnetic order is undecided, since the lowest states are too close to rank with confidence."]}, "run_times": {"relaxation_and_ground_state": ["The learned potential PET-OMat, first guess at the structure, which DFT may not use (8 atoms): 9 s on 4 vCPUs (AMD EPYC).", "r²SCAN single point, 28 runs (8 atoms): from 7 s (432 k-points, light settings) to 38 s (1,024 k-points, spin-polarised) on 4 vCPUs (Intel Xeon), summing to 8.0 min.", "r²SCAN single point, 11 runs (spin-polarised): from 7 s (16 atoms, 216 k-points, light settings) to 44 s (16 atoms, 540 k-points) on 16 vCPUs, summing to 3.3 min.", "r²SCAN relaxation, 6 runs (spin-polarised): from 15 s (8 atoms, 432 k-points, 7 steps) to 42 s (16 atoms, 216 k-points, 7 steps) on 16 vCPUs (Intel Xeon), summing to 2.2 min.", "r²SCAN single point with band energies (8 atoms, 1,024 k-points, bands at 307 k-points, spin-polarised): 21 s on 16 vCPUs (Intel Xeon).", "Together these used 2.1 vCPU-hours."]}}